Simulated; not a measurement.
{"material": "Pbcn V₂C(010) on P4/mmm TaRu(101)", "family": "joints between two conductors", "design": {"substrate": "TaRu", "film": "V2C", "fit": 1}, "method": "One abrupt interface between two stoichiometric slabs in vacuum, at 0 K, with the film strained to the substrate. Indices are on the axes of each space group's standard setting. Each crystal was relaxed beforehand in r²SCAN+rVV10 in VASP. The learned potential PET-MAD ranked its faces and endings, and with D3 chose the arrangement, and but for magnetic metals and some other magnets set the film's thinning and inner displacements and each slab's far face, which DFT holds as they are. r²SCAN+rVV10 in our DFT code (PAW, 480 eV, dipole correction) relaxed up to 6 Å on each side of the interface, and the same atoms of each slab alone, for up to three pairs of endings. The values are those of the pair with the highest work of separation less the cost of its two cuts, which is the potential's less what the bare slabs gain in DFT.", "check_against_measurements": {"summary": "The works were compared with published values for 30 pairs. The 6 pairs of solid elements, whose values rest on estimated surface energies, were 0.27 J/m² off (root mean square), but the 24 of a metal on a carbide, nitride or boride, mostly measured as liquid drops and then raised by 28% (the median by which the solid metals' calculated surface energies exceed their liquids' measured surface tensions), were 1.3 J/m² too high on average, and their differences hardly beat predicting none (1.15 against 1.26 J/m²). The work functions of 41 faces, nearly all of elements, were 0.31 eV off, and 0.11 eV too low on average. Works between other compounds, and the distance, are unchecked. About a fifth of the library was added after this comparison: most of its magnets, ordered alloys and semimetals, every crystal of over 24 atoms, and those with Pr, Nd or a noble gas.", "properties": {"work of separation": {"bar": "missed, with an error in a change of 1.18 J/m², against a bar of 0.45 and 1.44 for predicting no change", "least_change_taken_as_resolved": "1.45 J/m²"}, "contact potential": {"bar": "missed, with an error in a change of 0.41 eV, against a bar of 0.30 and 0.82 for predicting no change", "least_change_taken_as_resolved": "0.45 eV"}}}, "warnings": ["Nothing tests how far the two crystals would react in time, or whether this interface could be grown. Other faces, endings or oxygen contents can give very different values."], "substrate": {"formula": "TaRu", "space_group": "P4/mmm", "lattice_lengths_A": [3.042, 3.042, 3.378], "face": "(101)", "cells_in_the_ending": 1, "outer_planes_before_relaxing": "TaRu, TaRu at 2.3 Å", "on_the_relaxed_bare_face": "each element's outermost atom lies at a depth of 0.0 Å for Ta and 0.2 Å for Ru", "bare_work_function_eV": 4.71}, "film": {"formula": "V2C", "space_group": "Pbcn", "lattice_lengths_A": [4.504, 5.737, 4.997], "face": "(010)", "cells_in_the_ending": 1, "outer_planes_before_relaxing": "V₂C, V₂C at 1.4 Å, V₂C at 2.9 Å", "on_the_relaxed_bare_face": "each element's outermost atom lies at a depth of 0.0 Å for C and 0.0 Å for V", "note": "The lattice lengths are the unstrained crystal's, and the bare levels the strained film's.", "bare_work_function_eV": 3.58}, "fit": "3 cells of V₂C(010) on 5 of TaRu(101), with [100] along [10-1], in 69.1 Å² and 150 atoms; the film is strained by +1.5% and +0.9% in the plane and −0.9% along its normal", "values": {"work_of_separation_J_per_m2": 4.64, "shortest_distance_across_A": 2.15, "contact_potential_eV": -1.13}, "standard_errors": {"work_of_separation_J_per_m2": 0.1, "contact_potential_eV": 0.09, "shortest_distance_across_A": 0.05}, "definitions": {"work_of_separation_J_per_m2": "The energy to part the interface into two relaxed slabs, with the film still strained.", "shortest_distance_across_A": "The shortest distance between an atom of the substrate and one of the film.", "contact_potential_eV": "The film's work function less the substrate's, on the bare faces that join.", "standard_errors": "Rough allowances for tied endings, a field in a slab, charge in r²SCAN's bands or a semimetal's gap on the k-mesh. They aren't statistical, and leave out the method's own error."}, "search": ["the learned potential PET-MAD, with D3's dispersion, relaxed 32 placings of 2 pairs of endings, and has a work of separation of 5.19 J/m² for this one", "TaRu ends, before relaxing and in one cell of its face, in TaRu, TaRu at 2.3 Å", "V₂C ends, before relaxing and in one cell of its face, in V₂C, V₂C at 1.4 Å, V₂C at 2.9 Å"], "other_endings": ["in the same DFT with V₂C ending in V₂C, V₂C at 1.5 Å, V₂C at 2.9 Å, which ranks 0.13 J/m² behind: contact potential −0.95 eV and work of separation 4.43 J/m², with a bare work function of 3.76 eV for V₂C and C–Ru nearest across (its joined cell's furthest atom, of Ru, moved 1.07 Å)", "another pair of endings ties with the first, in this ranking or in the potential's alone, so its values could have come first"], "bonding": "shortest distance across 2.15 Å (C–Ta, the film's atom first); contacts within 1.17 times their covalent radii and 0.7 Å of both atoms' shortest: C–Ta 5.8 per nm² at 2.15–2.38 Å, C–Ru 4.3 per nm² at 2.22–2.52 Å, V–Ru 8.7 per nm² at 2.36–3.18 Å, V–Ta 10.1 per nm² at 2.46–3.06 Å", "structure": {"cell_A": [[0.0, 4.546, 0.0], [-15.209, 0.0, 0.0], [0.0, 0.0, 40.32]], "symbols": "Ta Ru Ta Ru Ta Ru Ta Ru Ta Ru Ta Ru Ta Ru Ta Ru Ta Ru Ta Ru Ta Ru Ta Ru Ta Ru Ta Ru Ta Ru Ta Ru Ta Ru Ta Ru Ta Ru Ta Ru Ta Ru Ta Ru Ta Ru Ta Ru Ta Ru Ta Ru Ta Ru Ta Ru Ta Ru Ta Ru C V V V V C C V V V V C C V V V V C C V V V V C C V V V V C C V V V V C C V V V V C C V V V V C C V V V V C C V V V V C C V V V V C C V V V V C C V V V V C C V V V V C C V V V V C", "substrate_atoms": 60, "positions_from_the_learned_potential_A": [[-12.17, 3.04, 7.18], [-10.64, 0.77, 7.4], [-12.17, 0.76, 9.44], [-10.65, 3.04, 9.45], [-12.17, 2.99, 11.71], [-10.65, 0.71, 11.71], [-12.15, 0.59, 14.03], [-10.61, 2.97, 13.86], [-12.07, 2.48, 16.1], [-10.58, 0.11, 16.42], [-12.25, 0.17, 18.36], [-10.68, 2.38, 18.68], [-9.12, 3.04, 7.18], [-7.6, 0.77, 7.4], [-9.13, 0.76, 9.44], [-7.61, 3.04, 9.45], [-9.13, 2.99, 11.71], [-7.6, 0.71, 11.71], [-9.11, 0.68, 14.09], [-7.64, 2.93, 13.86], [-9.14, 2.39, 16.38], [-7.64, 0.06, 16.32], [-9.05, 0.09, 18.86], [-7.47, 2.31, 18.36], [-6.08, 3.04, 7.18], [-4.56, 0.77, 7.4], [-6.08, 0.76, 9.44], [-4.56, 3.04, 9.45], [-6.08, 2.99, 11.71], [-4.56, 0.71, 11.71], [-6.09, 0.56, 14.02], [-4.55, 2.91, 13.85], [-6.09, 2.41, 16.06], [-4.52, 0.08, 16.27], [-6.01, 0.04, 18.34], [-4.59, 2.28, 18.32], [-3.04, 3.04, 7.18], [-1.52, 0.77, 7.4], [-3.04, 0.76, 9.44], [-1.52, 3.04, 9.45], [-3.04, 2.99, 11.71], [-1.52, 0.71, 11.71], [-3.05, 0.65, 14.06], [-1.54, 2.96, 13.87], [-3.02, 2.41, 16.31], [-1.53, 0.12, 16.42], [-3.13, 0.07, 18.75], [-1.49, 2.38, 18.52], [-15.21, 3.04, 7.18], [-13.69, 0.77, 7.4], [-15.21, 0.76, 9.44], [-13.69, 3.04, 9.45], [0.0, 2.99, 11.71], [-13.69, 0.71, 11.71], [-0.02, 0.59, 14.01], [-13.7, 2.87, 13.85], [-0.07, 2.49, 16.13], [-13.72, 0.15, 16.17], [-15.12, 0.17, 18.63], [-13.68, 2.42, 18.08], [-12.46, 3.46, 33.14], [-8.93, 0.05, 32.99], [-10.92, 2.32, 32.99], [-13.38, 2.23, 31.81], [-11.54, 0.15, 31.81], [-9.92, 3.46, 31.74], [-12.46, 1.19, 30.31], [-10.82, 2.36, 30.28], [-9.03, 0.02, 30.27], [-11.57, 0.04, 28.94], [-13.35, 2.35, 28.95], [-9.92, 1.19, 28.9], [-12.46, 3.47, 27.5], [-9.02, 0.07, 27.46], [-10.82, 2.31, 27.45], [-13.36, 2.31, 26.11], [-11.56, 0.08, 26.11], [-9.92, 3.47, 26.07], [-12.47, 1.2, 24.68], [-10.82, 2.34, 24.64], [-9.03, 0.05, 24.65], [-11.57, 0.02, 23.33], [-13.35, 2.35, 23.26], [-9.93, 1.2, 23.27], [-12.47, 3.49, 21.84], [-9.03, 0.05, 21.87], [-10.83, 2.31, 21.82], [-13.34, 2.39, 20.41], [-11.43, 0.17, 20.68], [-9.94, 3.45, 20.42], [-7.39, 3.46, 33.14], [-3.86, 0.05, 32.99], [-5.85, 2.32, 32.99], [-8.31, 2.23, 31.81], [-6.47, 0.15, 31.81], [-4.85, 3.46, 31.74], [-7.39, 1.19, 30.31], [-5.75, 2.36, 30.28], [-3.96, 0.02, 30.27], [-6.5, 0.04, 28.94], [-8.28, 2.35, 28.95], [-4.85, 1.19, 28.9], [-7.39, 3.47, 27.5], [-3.96, 0.07, 27.46], [-5.75, 2.31, 27.45], [-8.29, 2.31, 26.11], [-6.49, 0.08, 26.11], [-4.85, 3.47, 26.07], [-7.37, 1.19, 24.69], [-5.73, 2.35, 24.6], [-3.98, 0.05, 24.61], [-6.49, 0.03, 23.29], [-8.28, 2.32, 23.32], [-4.87, 1.21, 23.19], [-7.39, 3.39, 21.89], [-3.99, 0.08, 21.72], [-5.67, 2.37, 21.66], [-8.39, 2.27, 20.59], [-6.59, 0.18, 20.72], [-4.84, 3.65, 20.08], [-2.32, 3.46, 33.14], [-14.0, 0.05, 32.99], [-0.78, 2.32, 32.99], [-3.24, 2.23, 31.81], [-1.4, 0.15, 31.81], [-14.99, 3.46, 31.74], [-2.32, 1.19, 30.31], [-0.68, 2.36, 30.28], [-14.1, 0.02, 30.27], [-1.43, 0.04, 28.94], [-3.21, 2.35, 28.95], [-14.99, 1.19, 28.9], [-2.32, 3.47, 27.5], [-14.09, 0.07, 27.46], [-0.68, 2.31, 27.45], [-3.22, 2.31, 26.11], [-1.42, 0.08, 26.11], [-14.99, 3.47, 26.07], [-2.32, 1.19, 24.68], [-0.66, 2.34, 24.61], [-14.11, 0.04, 24.61], [-1.42, 0.01, 23.33], [-3.22, 2.34, 23.31], [-14.99, 1.18, 23.21], [-2.34, 3.42, 21.93], [-14.09, 0.12, 21.72], [-0.66, 2.28, 21.72], [-3.22, 2.33, 20.53], [-1.46, 0.07, 20.68], [-15.06, 3.44, 20.38]], "relaxed_positions_A": [[-12.17, 3.04, 7.18], [-10.64, 0.77, 7.4], [-12.17, 0.76, 9.44], [-10.65, 3.04, 9.45], [-12.17, 2.99, 11.71], [-10.65, 0.71, 11.71], [-12.15, 0.64, 14.08], [-10.64, 2.98, 13.84], [-12.11, 2.52, 16.19], [-10.62, 0.16, 16.47], [-12.25, 0.23, 18.46], [-10.67, 2.4, 18.7], [-9.12, 3.04, 7.18], [-7.6, 0.77, 7.4], [-9.13, 0.76, 9.44], [-7.61, 3.04, 9.45], [-9.13, 2.99, 11.71], [-7.6, 0.71, 11.71], [-9.12, 0.64, 14.11], [-7.63, 2.93, 13.82], [-9.16, 2.45, 16.32], [-7.64, 0.1, 16.29], [-9.04, 0.15, 18.85], [-7.5, 2.28, 18.33], [-6.08, 3.04, 7.18], [-4.56, 0.77, 7.4], [-6.08, 0.76, 9.44], [-4.56, 3.04, 9.45], [-6.08, 2.99, 11.71], [-4.56, 0.71, 11.71], [-6.09, 0.58, 14.01], [-4.55, 2.92, 13.82], [-6.1, 2.4, 16.05], [-4.54, 0.12, 16.27], [-6.04, -0.08, 18.34], [-4.62, 2.2, 18.44], [-3.04, 3.04, 7.18], [-1.52, 0.77, 7.4], [-3.04, 0.76, 9.44], [-1.52, 3.04, 9.45], [-3.04, 2.99, 11.71], [-1.52, 0.71, 11.71], [-3.04, 0.64, 14.09], [-1.53, 2.97, 13.83], [-3.05, 2.44, 16.32], [-1.55, 0.14, 16.39], [-3.14, 0.07, 18.77], [-1.5, 2.4, 18.49], [-15.21, 3.04, 7.18], [-13.69, 0.77, 7.4], [-15.21, 0.76, 9.44], [-13.69, 3.04, 9.45], [0.0, 2.99, 11.71], [-13.69, 0.71, 11.71], [-0.01, 0.62, 14.03], [-13.68, 2.95, 13.83], [-0.06, 2.52, 16.1], [-13.71, 0.2, 16.25], [-15.19, 0.25, 18.5], [-13.78, 2.49, 18.23], [-12.28, 3.49, 33.17], [-8.75, 0.08, 33.03], [-10.74, 2.35, 33.03], [-13.2, 2.26, 31.85], [-11.36, 0.18, 31.85], [-9.74, 3.49, 31.78], [-12.28, 1.22, 30.35], [-10.64, 2.39, 30.31], [-8.85, 0.05, 30.31], [-11.39, 0.07, 28.98], [-13.17, 2.37, 28.98], [-9.75, 1.22, 28.93], [-12.28, 3.49, 27.54], [-8.85, 0.1, 27.5], [-10.64, 2.34, 27.49], [-13.18, 2.34, 26.15], [-11.38, 0.1, 26.15], [-9.75, 3.5, 26.11], [-12.3, 1.22, 24.71], [-10.65, 2.37, 24.68], [-8.84, 0.07, 24.68], [-11.4, 0.05, 23.37], [-13.19, 2.36, 23.31], [-9.75, 1.22, 23.31], [-12.3, 3.5, 21.91], [-8.86, 0.1, 21.89], [-10.62, 2.34, 21.85], [-13.1, 2.34, 20.5], [-11.3, 0.19, 20.73], [-9.79, 3.48, 20.45], [-7.21, 3.49, 33.17], [-3.68, 0.08, 33.03], [-5.67, 2.35, 33.03], [-8.13, 2.26, 31.85], [-6.29, 0.18, 31.85], [-4.68, 3.49, 31.78], [-7.21, 1.22, 30.35], [-5.57, 2.39, 30.31], [-3.78, 0.05, 30.31], [-6.32, 0.07, 28.98], [-8.1, 2.37, 28.98], [-4.68, 1.22, 28.93], [-7.21, 3.49, 27.54], [-3.78, 0.1, 27.5], [-5.58, 2.34, 27.49], [-8.11, 2.34, 26.15], [-6.31, 0.1, 26.15], [-4.68, 3.5, 26.11], [-7.2, 1.23, 24.72], [-5.55, 2.39, 24.64], [-3.8, 0.07, 24.64], [-6.32, 0.09, 23.33], [-8.09, 2.37, 23.34], [-4.69, 1.25, 23.23], [-7.21, 3.48, 21.89], [-3.82, 0.09, 21.78], [-5.47, 2.46, 21.71], [-8.19, 2.34, 20.58], [-6.35, 0.32, 20.76], [-4.7, 3.65, 20.12], [-2.14, 3.49, 33.17], [-13.82, 0.08, 33.03], [-0.6, 2.35, 33.03], [-3.06, 2.26, 31.85], [-1.22, 0.18, 31.85], [-14.81, 3.49, 31.78], [-2.14, 1.22, 30.35], [-0.5, 2.39, 30.31], [-13.92, 0.05, 30.31], [-1.25, 0.07, 28.98], [-3.03, 2.37, 28.98], [-14.82, 1.22, 28.93], [-2.14, 3.49, 27.54], [-13.92, 0.1, 27.5], [-0.51, 2.34, 27.49], [-3.04, 2.34, 26.15], [-1.24, 0.1, 26.15], [-14.82, 3.5, 26.11], [-2.14, 1.21, 24.71], [-0.49, 2.37, 24.64], [-13.94, 0.05, 24.63], [-1.26, 0.04, 23.35], [-3.03, 2.37, 23.34], [-14.83, 1.2, 23.23], [-2.15, 3.43, 21.93], [-13.94, 0.12, 21.71], [-0.47, 2.3, 21.7], [-3.05, 2.35, 20.54], [-1.32, 0.08, 20.65], [-14.84, 3.47, 20.29]], "largest_force_eV_per_A": 0.023}, "run_times": ["structure search with the learned potential PET-MAD and D3 (150 atoms): 261 s on 16 vCPUs (AMD EPYC).", "r²SCAN+rVV10 relaxation of a slab in our DFT code, 6 runs (60 to 150 atoms): 126 to 2,442 s each on 16 vCPUs (AMD EPYC).", "r²SCAN+rVV10 single point of a slab in our DFT code, 5 runs (60 to 150 atoms): 54 to 375 s each on 16 vCPUs (AMD EPYC, Intel Xeon)."]}